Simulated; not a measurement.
{"formula": "KTlPuBr6", "space_group": "P-31c", "property": "relaxed structure and formation energy", "method": {"name": "r²SCAN+U (U = 1 eV on Pu)", "program": "dft", "known_error": "On 18 oxides and halides of Np and Pu in our tests, each left out of the fit of its elements' energies, it missed measured formation enthalpies by 0.04 eV per atom on average, but, partly against estimated enthalpies, it put some halides 0.05 to 0.27 too low."}, "notes": ["A learned potential took the relaxation's first steps, and DFT finished it. No distortion of lower symmetry was looked for, except any that an order of spins or orbitals brings, so the crystal may be unstable against one.", "The values with spin–orbit coupling rest on a further run, with no atom moved and the spins started along c. All the others leave it out.", "The hull is built from a list of measured and predicted phases of these elements, in the same method. Most of those were relaxed by a learned potential and then loosely by DFT, which in a few left the potential's cell as it was.", "The energies of the metals with a U, and of O₂, F₂ and Cl₂, each have a shift that is fitted to measured formation enthalpies.", "The density takes Pu's mass number as 244.", "The formation energy is relative to bcc K, hcp Tl, Pu's fitted energy and solid Br₂.", "Our list of phases has no other structure of this formula, so none was compared.", "The moments on plutonium are the spins alone, without the orbital moment, which opposes the spin and is usually as large or larger. The real moments on plutonium, and their order, may be quite different, or they may vanish. With five 5f electrons plutonium's real moment is about 1 μB at most, and with six it is zero, so a larger spin here doesn't mean a larger real moment.", "Plutonium has no stable isotope, so this crystal is radioactive.", "The formation energy isn't corrected for spin–orbit coupling.", "In our tests on NpO₂ and PuO₂, the gap in r²SCAN+U was 0.9 to 1.4 eV too narrow (against the measured gaps in McCleskey et al., J. Appl. Phys. 113, 013515, 2013).", "r²SCAN+U can choose the wrong magnetic order, or give one to a crystal that really has none."], "caution": "Some of these results are doubtful; see the notes after them.", "values": {"formation_energy_eV_per_atom": -1.558, "energy_above_hull_meV_per_atom": 41, "band_gap_eV": 0.84, "gap_is_direct": false, "least_direct_gap_eV": 0.89, "density_g_per_cm3": 4.46, "volume_Å3_per_atom": 40.04, "magnetic_order": "ferromagnetic", "kind_of_order_is_decided_in_this_method": false, "net_moment_μB_per_formula_unit": 4.0, "band_gap_with_spin_orbit_eV": 1.02, "dimensions_of_bonding": 3, "is_polar": false, "nearest_neighbours_Å": {"Pu–Br": 2.77, "K–Br": 3.29, "Tl–Br": 3.33}, "neighbours": {"K": "6 Br at 3.29 Å [KBr₆ octahedron, angles 74 to 97°]", "Tl": "6 Br at 3.33 Å [TlBr₆ octahedron, angles 83 to 97°]", "Pu": "6 Br at 2.77 Å [PuBr₆ octahedron]", "Br": "1 Pu at 2.77 Å, 1 K at 3.29 Å and 1 Tl at 3.33 Å"}, "lowest_mixture_of_other_formulas": [{"formula": "KTlBr4", "space_group": "Pnna", "share_of_atoms": 0.333, "formation_energy_eV_per_atom": -1.097, "structure_is_from": "the Materials Project"}, {"formula": "K2PuBr5", "space_group": "Pnma", "share_of_atoms": 0.222, "formation_energy_eV_per_atom": -2.038, "structure_is_by_analogy": true}, {"formula": "Tl2PuBr5", "space_group": "Pnma", "share_of_atoms": 0.222, "formation_energy_eV_per_atom": -1.531, "structure_is_from": "Alexandria"}, {"formula": "PuBr3", "space_group": "C2/m", "share_of_atoms": 0.222, "formation_energy_eV_per_atom": -1.983, "structure_is_from": "the Materials Project"}], "energy_above_that_mixture_meV_per_atom": 41}, "structure": {"cell": {"a": 7.922, "c": 13.26}, "sites": [["K", "2c", "1/3", "2/3", 0.25], ["Tl", "2b", 0, 0, 0], ["Pu", "2d", "2/3", "1/3", 0.25], ["Br", "12i", 0.05, 0.3858, 0.6264]], "relaxed_in": "r²SCAN+U (U = 1 eV on Pu)", "before_relaxation": {"source": "a calculated one from the Alexandria database", "space_group": "P-31c", "cell": {"a": 8.042, "c": 13.203}, "sites": [["K", "2c", "1/3", "2/3", 0.25], ["Tl", "2b", 0, 0, 0], ["Pu", "2d", "2/3", "1/3", 0.25], ["Br", "12i", 0.0519, 0.3846, 0.6287]]}}, "notes_on_the_results": {"notes": ["Through its 6 Br, Tl shares corners with 6 Pu. Through its 6 Br, Pu shares corners with 6 Tl. That count leaves out K.", "The magnetic order is undecided, since the lowest states are too close to rank with confidence. The spins lie 7.9 Å or more apart and hardly couple, so they would be paramagnetic at all but the lowest temperatures.", "Occupations of the f shells' natural orbitals, out of 1 for each spin, with U = 1 eV on Pu: Pu, majority 0.99 × 4, 0.22 × 2, 0.12 and minority 0.11 × 2, 0.09, 0.03 × 3, 0.00. These 5f orbitals are found without spin–orbit coupling, which would mix them, so the real states are combinations of them.", "The electrons with a U may settle in several states, and this is the lowest that a search found in this cell.", "The band gap is indirect, from Γ to M. Both edges of the gap belong to the majority spin. The least direct gap within one spin lies at Γ.", "Spin–orbit coupling changes the gap by at most a third, and on average narrows the direct gaps by under a third of the least one, so the bands are taken not to be inverted by it."]}, "run_times": {"relaxation_and_ground_state": ["The learned potential PET-OMat, first guess at the structure, which DFT may not use (18 atoms): 13 s on 4 vCPUs (Intel Xeon).", "r²SCAN+U single point, 6 runs (18 atoms, spin-polarised): from 43 s (12 k-points, light settings) to 1.9 min (18 k-points) on 4 vCPUs (Intel Xeon), summing to 7.3 min.", "r²SCAN+U single point, 5 runs (spin-polarised): from 43 s to 1.8 min (both of those: 36 atoms, 16 k-points, light settings) on 16 vCPUs (Intel Xeon), summing to 6.0 min.", "r²SCAN+U search for the lowest filling of the orbitals, 2 runs (18 atoms, 2×2×2 k-mesh, spin-polarised, light settings): 42 to 63 s each on 4 vCPUs (Intel Xeon).", "r²SCAN+U relaxation, 5 runs (spin-polarised): from 61 s (18 atoms, 48 k-points, 2 steps) to 4.4 min (36 atoms, 50 k-points, 2 steps) on 16 vCPUs (Intel Xeon), summing to 9.8 min.", "r²SCAN+U single point with band energies, 3 runs (18 atoms, spin-polarised): from 47 s (32 k-points, bands at 8 k-points) to 2.2 min (100 k-points, bands at 39 k-points) on 16 vCPUs (Intel Xeon), summing to 4.3 min.", "r²SCAN+U+SOC single point with band energies, 2 runs (18 atoms, 32 k-points): 4.8 min (bands at 8 k-points) and 18 min (with a search for the band edges over many further k-points) on 16 vCPUs (Intel Xeon).", "Together these used 12 vCPU-hours."]}}